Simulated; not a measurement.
{"formula": "CaCu3Ni4O12", "space_group": "Im-3", "property": "electric field gradients and quadrupole couplings", "method": {"name": "r²SCAN+U (U = 3 eV on Cu and 2.4 eV on Ni)", "program": "our DFT code", "known_error": "In our tests on 74 crystals, none a known magnet or with a U, 83 quadrupole couplings lay typically 10% from the measured ones, but small ones can be far off, and in four salts with nearly degenerate d orbitals Fe's Mössbauer splittings were mostly 1.6 to 3 times too large."}, "notes": ["The gradients are for atoms at rest. Vzz is the tensor's principal value of largest size. A coupling is the size of eQVzz/h, for the isotope's tabulated quadrupole moment Q (Stone, IAEA, INDC(NDS)-0833, 2021).", "The gradient at Ni is less sure than the known error says. In our repeats of gradients over 0.3 × 10²¹ V/m² that passed our other checks, our DFT code's and VASP's sizes differed by over a quarter at 17 of 48 sites of Ni and 12 of 44 of Ir, against 4% of all others.", "The gradients are those of the magnetic state, whose order, uneven filling of the orbitals or slight distortion can give a site a gradient or an asymmetry that the structure's symmetry forbids. Where it makes a site's atoms differ, the largest is given. An NQR line leaves out the hyperfine field of that order, which would split it.", "The remaining notes are on the crystal's structure and ground state.", "r²SCAN+U can choose the wrong magnetic order, or give one to a crystal that really has none."], "caution": "Some of these results are doubtful; see the notes after them.", "values": {"sites": {"Ca": {"Vzz_1e21_V_per_m2": 0.0}, "Cu": {"Vzz_1e21_V_per_m2": -12.4, "asymmetry": 0.15, "Vzz_axis": "along ⟨100⟩", "isotope": "63Cu", "quadrupole_coupling_size_MHz": 66.2, "highest_NQR_line_MHz": 33.2}, "Ni": {"Vzz_1e21_V_per_m2": -1.68, "asymmetry": 0.0, "isotope": "61Ni", "quadrupole_coupling_size_MHz": 6.6, "highest_NQR_line_MHz": 3.3}, "O": {"Vzz_1e21_V_per_m2": -15.5, "asymmetry": 0.19, "isotope": "17O", "quadrupole_coupling_size_MHz": 9.6, "highest_NQR_line_MHz": 2.86}}}, "structure": {"cell": {"a": 7.163}, "sites": [["Ca", "2a", 0, 0, 0], ["Cu", "6b", 0, 0.5, 0.5], ["Ni", "8c", 0.25, 0.25, 0.25], ["O", "24g", 0, 0.1747, 0.3098]], "relaxed_in": "r²SCAN+U (U = 3 eV on Cu and 2.4 eV on Ni)", "starting_structure": "a calculated one from the Materials Project"}, "ground_state": {"method": "r²SCAN+U", "program": "our DFT code", "energy_above_hull_meV_per_atom": 54, "magnetic_order": "ferromagnetic"}, "notes_on_the_results": {"notes": ["By Löwdin's projections, Cu's d orbitals hold 9.19 electrons, and dxy + dx²−y² − (dxz + dyz)/2 − dz² is −0.68, with z along the axis of Vzz. These counts move charge from anions to cations, so they compare only between sites with like neighbours, and to about 0.03 electron. A positive imbalance makes Vzz more positive, but uneven p orbitals, which aren't counted, often outweigh it.", "At Ni and O, a coarser mesh of k-points may change the gradient by up to a quarter, or by 0.04 × 10²¹ V/m² where it is small.", "The remaining notes are on the crystal's structure and ground state.", "The electrons with a U may settle in several states, and this is the lowest that a search found in this cell.", "The crystal comes out as a metal with its U, which suits insulators: a U favours moments, and an order of charges or orbitals that would open a gap can be missed."]}, "run_times": {"this_property": ["Our DFT code, r²SCAN+U single point with electric field gradients, 2 runs (20 atoms, spin-polarised): 17 s (8×8×8 k-mesh) and 43 s (10×10×10 k-mesh) on 16 vCPUs (AMD EPYC).", "Our DFT code, r²SCAN+U single point (20 atoms, 8×8×8 k-mesh, spin-polarised): 34 s on 16 vCPUs (AMD EPYC).", "Together these used 25 vCPU-minutes."]}}